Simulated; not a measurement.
{"formula": "CsAgBiBr5", "space_group": "C2/c", "property": "electric field gradients and quadrupole couplings", "method": {"name": "r²SCAN+rVV10", "program": "dft", "known_error": "In our tests on 74 crystals, 83 quadrupole couplings of various elements lay typically 10% from the measured ones, and within 25% four times in five, though small ones can be far off."}, "notes": ["The gradients are for atoms at rest. Vzz is the tensor's principal value of largest size. A coupling is the size of eQVzz/h, for the isotope's tabulated quadrupole moment Q (Stone, IAEA, INDC(NDS)-0833, 2021, and for Bi arXiv:2503.19488). A site's number counts its element's sites in the structure's order. The gradients are calculated with harder PAW data than usual, which can change the gradients at elements other than Bi by about a tenth.", "Spin–orbit coupling is left out, which can move the gradients at and beside Bi. In our tests it moved some heavy elements' by next to nothing, and Bi's in Bi₂Se₃ by over half.", "The remaining notes are on the crystal's structure and ground state.", "r²SCAN+rVV10 puts Cu's and Ag's filled d levels too high, so such a compound's gap is typically 1 to 2 eV too narrow, and can close.", "With spin–orbit coupling a gap in r²SCAN+rVV10 is usually too narrow, so it needn't be nearer the real one than the gap without."], "caution": "Some of these results are doubtful; see the notes after them.", "structure": {"cell": {"a": 9.159, "b": 12.842, "c": 10.533, "beta": 108.25}, "sites": [["Cs", "4e", 0, 0.3625, 0.25], ["Ag", "4e", 0, 0.6805, 0.25], ["Bi", "4a", 0, 0, 0], ["Br", "4e", 0, 0.0846, 0.25], ["Br", "8f", 0.1123, 0.2029, 0.5925], ["Br", "8f", 0.1918, 0.4256, 0.9597]], "relaxed_in": "r²SCAN+rVV10", "starting_structure": "a calculated one from the Alexandria database"}, "values": {"sites": {"Cs": {"Vzz_1e21_V_per_m2": 5.74, "asymmetry": 0.9, "isotope": "133Cs", "quadrupole_coupling_size_MHz": 0.476, "highest_NQR_line_MHz": 0.093}, "Ag": {"Vzz_1e21_V_per_m2": -3.8, "asymmetry": 0.59}, "Bi": {"Vzz_1e21_V_per_m2": 14.5, "asymmetry": 0.18, "Vzz_axis": "at 14° to its shortest bond (to Br)", "isotope": "209Bi", "quadrupole_coupling_size_MHz": 148, "highest_NQR_line_MHz": 24.7}, "Br1": {"Vzz_1e21_V_per_m2": 27.4, "asymmetry": 0.54, "isotope": "79Br", "quadrupole_coupling_size_MHz": 205, "highest_NQR_line_MHz": 107}, "Br2": {"Vzz_1e21_V_per_m2": 23.8, "asymmetry": 0.38, "isotope": "79Br", "quadrupole_coupling_size_MHz": 178, "highest_NQR_line_MHz": 91.1}, "Br3": {"Vzz_1e21_V_per_m2": 24.4, "asymmetry": 0.56, "isotope": "79Br", "quadrupole_coupling_size_MHz": 182, "highest_NQR_line_MHz": 95.4}}}, "ground_state": {"method": "r²SCAN+rVV10", "program": "dft", "energy_above_hull_meV_per_atom": 57, "magnetic_order": "none"}, "notes_on_the_results": {"notes": ["By Löwdin's projections, Bi's p orbital along the axis of Vzz holds 0.64 electrons, and the two across it 0.68 each on average. These counts move charge from anions to cations, so they compare only between sites with like neighbours, and to about 0.03 electron. In our tests an imbalance of under 0.2 electron followed the gradient poorly.", "Where the asymmetry is near 1, Vzz's sign and axis say little."]}, "run_times": {"this_property": ["r²SCAN+rVV10 single point with electric field gradients (16 atoms, 63 k-points, 800 eV cutoff): 60 s on 16 vCPUs (Intel Xeon).", "r²SCAN+rVV10 single point (16 atoms, 63 k-points): 23 s on 16 vCPUs (Intel Xeon).", "Together these used 22 vCPU-minutes."]}}